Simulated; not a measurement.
{"formula": "CaCu2O4", "space_group": "Pmna", "property": "Seebeck coefficient against doping and temperature", "of": {"carriers": "holes"}, "method": {"name": "Boltzmann equation at a constant relaxation time, on HSE06's bands with spin–orbit coupling, as our own script fitted them to its levels and r²SCAN's", "program": "The DFT code and BoltzTraP2 26.3.1", "known_error": "In our only tests with gaps over 1 eV in r²SCAN, on three oxides and TiCoSb, whose gaps reach 2.2 eV, it fell short of all 14 measured coefficients, typically by a third."}, "notes": ["BoltzTraP2 interpolated the bands from 482 k-points that symmetry leaves distinct, and misses further points near the edges by about 1 meV.", "Each mass is that of one parabolic band with as many holes and the same conductivity or Seebeck coefficient.", "The values without an axis are for grains of all orientations side by side.", "While one sign of carrier conducts, the coefficient depends on how the relaxation time changes with energy, and not on its length. The second set of values has scattering in proportion to the density of states, which in doped crystals missed measurements by more, nearly always falling short, and sometimes had the wrong sign.", "Doping only moves the Fermi level in the static crystal's bands, which is crude at 10²¹ per cm³. Phonon drag and polarons are left out, and whether the crystal can be so doped or so heated isn't calculated.", "The remaining notes are on the crystal's structure and ground state.", "In our tests on oxides and fluorides of Cu or Ag that is beyond divalent, the gap in r²SCAN was typically 45 to 65% narrower than HSE06's, which may itself be too wide."], "caution": "Some of these results are doubtful; see the notes after them.", "structure": {"cell": {"a": 5.255, "b": 3.939, "c": 8.232}, "sites": [["Ca", "2a", 0, 0, 0], ["Cu", "4h", 0, 0.3242, 0.3596], ["O", "4f", 0.2681, 0.5, 0], ["O", "4g", 0.25, 0.0998, 0.25]], "relaxed_in": "r²SCAN", "starting_structure": "a calculated one from the Alexandria database"}, "values": {"net_doping_per_cm3": [1e+18, 1e+19, 1e+20, 1e+21], "seebeck_coefficient_microvolt_per_K": {"300 K": [598, 401, 214, 100], "600 K": [734, 536, 342, 175], "900 K": [812, 614, 417, 231]}, "seebeck_coefficient_with_scattering_by_density_of_states_microvolt_per_K": {"300 K": [538, 340, 145, -1], "600 K": [631, 433, 237, 61], "900 K": [706, 508, 311, 123]}, "seebeck_coefficient_by_axis_microvolt_per_K": {"a": {"300 K": [620, 422, 231, 103], "600 K": [744, 546, 351, 177], "900 K": [819, 621, 424, 236]}, "b": {"300 K": [630, 432, 247, 129], "600 K": [777, 579, 384, 207], "900 K": [841, 643, 445, 254]}, "c": {"300 K": [580, 382, 195, 86], "600 K": [713, 515, 322, 159], "900 K": [794, 596, 400, 216]}}, "conductivity_over_relaxation_time_1e18_per_ohm_m_s": {"300 K": [0.019, 0.19, 1.8, 14], "600 K": [0.013, 0.13, 1.3, 10], "900 K": [0.0084, 0.084, 0.83, 7.4]}, "conductivity_over_relaxation_time_by_axis_1e18_per_ohm_m_s": {"a": {"300 K": [0.019, 0.19, 2.0, 17], "600 K": [0.015, 0.15, 1.4, 12], "900 K": [0.01, 0.1, 0.98, 8.9]}, "b": {"300 K": [0.0058, 0.059, 0.61, 6.6], "600 K": [0.0056, 0.056, 0.56, 5.3], "900 K": [0.0043, 0.043, 0.43, 4.1]}, "c": {"300 K": [0.031, 0.31, 2.9, 18], "600 K": [0.018, 0.18, 1.7, 13], "900 K": [0.011, 0.11, 1.1, 9.1]}}, "fermi_level_below_the_valence_band_top_eV": {"300 K": [-0.12, -0.06, 0.01, 0.12], "600 K": [-0.31, -0.19, -0.07, 0.07], "900 K": [-0.54, -0.36, -0.18, 0.0]}, "conductivity_mass_in_electron_masses": {"300 K": [1.5, 1.5, 1.5, 2.0], "600 K": [2.2, 2.2, 2.2, 2.7], "900 K": [3.4, 3.4, 3.4, 3.8]}, "seebeck_mass_in_electron_masses": {"300 K": [2.3, 2.3, 2.3, 3.6], "600 K": [3.2, 3.2, 3.3, 3.8], "900 K": [3.9, 3.9, 4.0, 4.2]}, "highest_power_factor_over_relaxation_time_1e10_W_per_m_K2_s": {"300 K": 14, "600 K": 31, "900 K": 39}, "doping_at_that_power_factor_per_cm3": {"300 K": 1e+21, "600 K": 1e+21, "900 K": 1e+21}, "seebeck_coefficient_at_that_power_factor_microvolt_per_K": {"300 K": 100, "600 K": 175, "900 K": 231}, "gap_of_these_bands_eV": 2.52}, "ground_state": {"method": "r²SCAN", "program": "dft", "energy_above_hull_meV_per_atom": 47, "magnetic_order": "none"}, "notes_on_the_results": {"notes": ["The bands are r²SCAN's, corrected by a fit to HSE06's own levels at 66 k-points. Near the edges the fit misses a point that is left out of it by about 26 meV, on average.", "The bands have a gap of 2.52 eV, against a gap of 1.15 eV in r²SCAN with spin–orbit coupling.", "Within 0.3 eV of their top, the valence bands have maxima at the zone-boundary point k = (0, 0.5, 0) (one valley), at the zone-boundary point k = (0.5, 0, 0) (one valley, shared by 2 bands, 0.09 eV lower), at the zone-boundary point k = (0, 0.5, 0) (one valley, 0.14 eV lower) and at the zone-boundary point k = (0, 0.5, 0) (one valley, 0.20 eV lower). Here k is in the reciprocal axes of the conventional cell. Near the valence band's top the fit misses one of HSE06's own levels by 79 meV, so a valley there may be only the fit's, and the holes' masses and coefficients may be well off. Valleys with a barrier of under 15 meV between them count as one.", "The highest power factor is sought among the dopings of 10¹⁷ to 10²¹ per cm³ that give the coefficient the carriers' own sign, and leave the Fermi level within 0.5 eV of the gap. At 300, 600 and 900 K it is still rising at one of those limits.", "The remaining notes are on the crystal's structure and ground state.", "The crystal lies 47 meV per atom above another structure of this formula, one from the Materials Project in space group I4_1/a."]}, "run_times": {"this_property": ["r²SCAN+SOC single point with band energies, 10 runs (14 atoms, 48 k-points): from 9 s (bands at 12 k-points) to 53 s (bands at 89 k-points) on 16 vCPUs (Intel Xeon), summing to 5.8 min.", "Gaussian-process model of a hybrid's correction to the bands, 5 runs: 3 to 5 s each on 4 vCPUs (AMD EPYC), summing to 20 s.", "HSE06+SOC single point with band energies, 5 runs (14 atoms, 30 k-points, light settings): from 71 s to 2.1 min (both of those: bands at 12 k-points) on 16 vCPUs (Intel Xeon), summing to 7.7 min.", "BoltzTraP2, band interpolation and Boltzmann transport (14 atoms, 15 bands, 482 irreducible k-points): 19 s on 4 vCPUs (AMD EPYC).", "BoltzTraP2, band interpolation and search for valleys (14 atoms, 15 bands, 482 irreducible k-points): 13 s on 4 vCPUs (AMD EPYC).", "Together these used 3.7 vCPU-hours."]}}